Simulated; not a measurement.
{"formula": "Mn3Pd5Sn2", "space_group": "R-3m", "property": "Mössbauer parameters", "of": {"nucleus": "119Sn"}, "method": {"name": "r²SCAN", "program": "dft", "known_error": "In our tests its isomer shifts missed 27 measured ones by 0.12 mm/s on average, and its splittings were typically a quarter off, and too large for tin(II)."}, "notes": ["The parameters are for atoms at rest. Velocities are for the γ ray of 23.87 keV. The splitting has the sign of eQVzz, for the excited level's tabulated quadrupole moment Q of −132 mb (Stone, IAEA, INDC(NDS)-0833, 2021). A site's number counts its element's sites in the structure's order.", "The hyperfine field rests on the calculated magnetic order, leaves out its orbital and dipolar parts, and isn't given as a value. At Sb in Pd₂MnSb it was 15% too large (Phys. Rev. C 13, OSTI 7362589).", "The isomer shift is against CaSnO₃ or SnO₂, from the density at the nucleus by a straight line that is fitted to the measured shifts of 27 sites. How well it ranks similar crystals hasn't been tested.", "Spin–orbit coupling is left out, which can move the gradients at and beside Sn. In our tests it moved some heavy elements' by next to nothing, and Bi's in Bi₂Se₃ by over half.", "The gradients are those of the magnetic state, whose order, uneven filling of the orbitals or slight distortion can give a site a gradient or an asymmetry that the structure's symmetry forbids.", "The remaining notes are on the crystal's structure and ground state.", "r²SCAN can give a metal moments that are too large, or that the real one lacks, and can choose the wrong order."], "values": {"sites": {"Sn1": {"isomer_shift_mm_per_s": 1.38, "quadrupole_splitting_mm_per_s": -0.09, "Vzz_1e21_V_per_m2": 1.08, "asymmetry": 0, "Vzz_axis": "along c (towards a neighbouring Pd)", "contact_hyperfine_field_T": null}, "Sn2": {"isomer_shift_mm_per_s": 1.38, "quadrupole_splitting_mm_per_s": 0.04, "Vzz_1e21_V_per_m2": -0.45, "asymmetry": 0, "Vzz_axis": "along c (towards a neighbouring Pd)", "contact_hyperfine_field_T": null}}, "mean_isomer_shift_mm_per_s": 1.38}, "structure": {"cell": {"a": 4.493, "c": 55.123}, "sites": [["Mn", "3a", 0, 0, 0], ["Mn", "3b", 0, 0, 0.5], ["Mn", "6c", 0, 0, 0.0994], ["Mn", "6c", 0, 0, 0.3016], ["Pd", "6c", 0, 0, 0.049], ["Pd", "6c", 0, 0, 0.15], ["Pd", "6c", 0, 0, 0.2508], ["Pd", "6c", 0, 0, 0.3497], ["Pd", "6c", 0, 0, 0.4497], ["Sn", "6c", 0, 0, 0.2004], ["Sn", "6c", 0, 0, 0.3994]], "relaxed_in": "r²SCAN", "starting_structure": "a calculated one from the Materials Project"}, "ground_state": {"method": "r²SCAN", "program": "dft", "energy_above_hull_meV_per_atom": 17, "magnetic_order": "ferrimagnetic"}, "notes_on_the_results": {"notes": ["At Sn1 the calculation gives a contact hyperfine field of +1.3 T, counted as positive along the crystal's net spin moment.", "At Sn2, a coarser mesh of k-points changes the quadrupole splitting by 0.01 mm/s.", "At Sn2 the calculation gives a contact hyperfine field of −2.6 T, counted as positive along the crystal's net spin moment.", "By Löwdin's projections, Sn1's valence shell holds 1.39 s and 3.14 p electrons, of which the p orbital along the axis of Vzz holds 1.04 electrons, and the two across it 1.05 each on average; Sn2's valence shell holds 1.39 s and 3.17 p electrons, of which the p orbital along the axis of Vzz holds 1.07 electrons, and the two across it 1.05 each on average. These counts move charge from anions to cations, so they compare only between sites with like neighbours, and to about 0.03 electron. In our tests an imbalance of under 0.2 electron followed the gradient poorly. In a few test crystals an s electron was worth about +3.6 mm/s of shift, and a p electron −0.4."]}, "run_times": {"this_property": ["r²SCAN single point with electric field gradients, 2 runs (20 atoms, spin-polarised): 85 s (361 k-points) and 2.7 min (675 k-points) on 16 vCPUs (Intel Xeon).", "r²SCAN single point (20 atoms, 361 k-points, spin-polarised): 2.3 min on 16 vCPUs (Intel Xeon).", "Together these used 1.7 vCPU-hours."]}}